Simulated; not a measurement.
{"formula": "CrNi2Pd6", "space_group": "Fmmm", "property": "electric field gradients and quadrupole couplings", "method": {"name": "r²SCAN", "program": "our DFT code", "known_error": "In our tests on 74 crystals, none a known magnet or with a U, 83 quadrupole couplings lay typically 10% from the measured ones, but small ones can be far off, and in four salts with nearly degenerate d orbitals Fe's Mössbauer splittings were mostly 1.6 to 3 times too large."}, "notes": ["The gradients are for atoms at rest. Vzz is the tensor's principal value of largest size. A coupling is the size of eQVzz/h, for the isotope's tabulated quadrupole moment Q (Stone, IAEA, INDC(NDS)-0833, 2021). A site's number counts its element's sites in the structure's order.", "The gradient at Ni is less sure than the known error says. In our repeats of gradients over 0.3 × 10²¹ V/m² that passed our other checks, our DFT code's and VASP's sizes differed by over a quarter at 17 of 48 sites of Ni and 12 of 44 of Ir, against 4% of all others.", "The gradients are those of the magnetic state, whose order, uneven filling of the orbitals or slight distortion can give a site a gradient or an asymmetry that the structure's symmetry forbids. Where it makes a site's atoms differ, the largest is given. An NQR line leaves out the hyperfine field of that order, which would split it.", "The remaining notes are on the crystal's structure and ground state.", "r²SCAN puts the magnetic metals Cr, Fe and Co too low in energy beside many of their compounds, so one that has been made can seem unstable, most of all where that element is among its competing phases.", "r²SCAN can give a metal moments that are too large, or that the real one lacks, and can choose the wrong order."], "caution": "Some of these results are doubtful; see the notes after them.", "values": {"sites": {"Cr": {"Vzz_1e21_V_per_m2": 1.73, "asymmetry": 0.14, "Vzz_axis": "along b", "isotope": "53Cr", "quadrupole_coupling_size_MHz": 6.28, "highest_NQR_line_MHz": 3.15}, "Ni": {"Vzz_1e21_V_per_m2": 7.08, "asymmetry": 0.05, "isotope": "61Ni", "quadrupole_coupling_size_MHz": 27.7, "highest_NQR_line_MHz": 13.9}, "Pd1": {"Vzz_1e21_V_per_m2": -3.3, "asymmetry": 0.49, "isotope": "105Pd", "quadrupole_coupling_size_MHz": 52.6, "highest_NQR_line_MHz": 15.1}, "Pd2": {"Vzz_1e21_V_per_m2": 3.03, "asymmetry": 0.31, "isotope": "105Pd", "quadrupole_coupling_size_MHz": 48.4, "highest_NQR_line_MHz": 14.2}}}, "structure": {"cell": {"a": 3.896, "b": 11.026, "c": 11.662}, "sites": [["Cr", "4a", 0, 0, 0], ["Ni", "8i", 0, 0, 0.3304], ["Pd", "8h", 0, 0.3421, 0], ["Pd", "16m", 0, 0.157, 0.1672]], "relaxed_in": "r²SCAN", "starting_structure": "a calculated one from the Alexandria database"}, "ground_state": {"method": "r²SCAN", "program": "our DFT code", "energy_above_hull_meV_per_atom": 22, "magnetic_order": "ferrimagnetic"}, "notes_on_the_results": {"notes": ["By Löwdin's projections, Cr's d orbitals hold 4.86 electrons, and dxy + dx²−y² − (dxz + dyz)/2 − dz² is +0.13, with z along the axis of Vzz. These counts move charge from anions to cations, so they compare only between sites with like neighbours, and to about 0.03 electron. A positive imbalance makes Vzz more positive, but uneven p orbitals, which aren't counted, often outweigh it.", "The gradient at Pd1 and Pd2 is what is left of large parts that cancel. In our repeats of gradients over 0.3 × 10²¹ V/m² that passed our other checks, our DFT code's and VASP's sizes differed by over a quarter at 3 of 36 sites of Pd and 12 of 55 of Pt.", "At Ni, Pd1 and Pd2, a coarser mesh of k-points may change the gradient by up to a quarter, or by 0.04 × 10²¹ V/m² where it is small."]}, "run_times": {"this_property": ["Our DFT code, r²SCAN single point with electric field gradients, 2 runs (9 atoms, spin-polarised): 98 s (1,536 k-points) and 2.6 min (3,000 k-points) on 16 vCPUs (AMD EPYC).", "Our DFT code, r²SCAN single point (9 atoms, 648 k-points, spin-polarised): 56 s on 16 vCPUs (AMD EPYC).", "Together these used 83 vCPU-minutes."]}}